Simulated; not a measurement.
{"material": "IrSn₂ on AlGaAs₂(110)", "family": "metallic compounds on III–V and II–VI semiconductors", "design": {"semiconductor": "AlGaAs2", "face": "(110)", "contact": "IrSn2"}, "name": "IrSn₂ on AlGaAs₂(110)", "semiconductor": "AlGaAs2", "semiconductor_face": "(110)", "contact": "IrSn2", "contact_structure": "relaxed from COD 9009019", "contact_space_group": "Fm-3m", "spin": "none, so any magnetic order is left out", "terminating_element": null, "segregated_element": null, "method": "Periodic cells of alternating semiconductor and contact, each with two interfaces and its own orientation of the contact, which takes the strain. The learned potential PET-MAD chose each cell's endings and arrangement. Our DFT code then relaxed all but the semiconductor's middle in r²SCAN (PAW, 480 eV). A barrier joins r²SCAN's Fermi level to the bulk's HSE06 band edges through the electrostatic potential in that middle, with spin–orbit coupling in the valence edge. It and the interface energy are means of the cell's two interfaces. The interface energy is against the bulk semiconductor and the strained contact, whose strain energy is the learned potential's, at the chemical potentials given, which are in the middle of any range that is left free, and against the pure element for any added atoms. That with no reservoir has each cell at the potentials that favour it least, of those that the two crystals allow with the difference between the two mixed elements held as given. A relaxation has settled once its forces are under 0.12 eV/Å and the next step promises under 0.03 eV, or once they are under 0.35 eV/Å and two steps have gained under 0.03 eV.", "check_against_measurements": {"summary": "This method failed its comparison with measurements on such contacts. Against 47 published barriers of cleanly laid contacts on III–V crystals, nearly all pure metals and two on an antimony-covered face, it was 0.30 eV off (root mean square), and 0.19 eV too low on average. The difference between two contacts on one crystal was 0.22 eV off, which is worse than the 0.17 eV of predicting none, though the difference between two semiconductors under one metal did beat that. These compounds, the ordered alloys and interface energies are unchecked. So these values are this method's, and aren't known to be a real contact's.", "properties": {}}, "notes": ["arsenic's chemical potential is against its layers as r²SCAN relaxed them, which lie much further apart than in grey arsenic", "every interface is clean and at 0 K; the search lets the outer 3 to 4 Å of each crystal mix, which for a reactive metal can take up most or all of the contact, as that may be only 11 Å thick", "the search is short and can miss the lowest arrangement, and the barriers have no image lowering or band bending", "the k-mesh is shifted to leave out the zone's centre, so states at a band's very edge aren't sampled; a negative barrier means that the Fermi level lies in the band, and its size is rough", "VASP supplied the band edges' small steps from the k-mesh to the true extrema, and the spin–orbit shift", "the two mixed elements' chemical potentials differ as the energies of formation of AlAs and GaAs do, or as nearly as the contact allows", "AlGaAs₂ is an ordered crystal, which stands for the alloy with equal parts", "a parent compound's calculated gap is 0.2 to 0.4 eV too narrow, so this crystal's is probably narrower than the real alloy's"], "electron_barrier_eV": 1.02, "hole_barrier_eV": 0.72, "hse06_band_gap_eV": 1.74, "interface_energy_J_per_m2": 0.95, "interface_energy_with_no_reservoir_J_per_m2": 0.95, "values_are": "means over the cells", "cells_without_a_result": 0, "barrier_standard_error_eV": 0.1, "barrier_standard_error_is": "from the 0.14 eV by which such a contact's cells usually scatter", "chemical_potentials_against_the_elements_eV": {"Al": -0.79, "Ga": -0.45, "As": -0.45, "Ir": -0.57, "Sn": -0.29}, "cells": [{"contact_face": "(110)", "contact_strains_percent": [3.0, 2.8], "area_angstrom2": 91.0, "formula": "Al28As60Ga32Ir21Sn42", "electron_barrier_eV": 0.97, "hole_barrier_eV": 0.77, "interface_energy_J_per_m2": 0.87, "k_mesh": [4, 2, 1], "largest_force_eV_per_angstrom": 0.059, "relaxation_settled": true, "thickest_mixed_layer_angstrom": 0.0, "contact_atoms": 63, "contact_atoms_over_3.6_angstrom_from_the_semiconductors": 45, "structure_from_the_learned_potential": {"lattice_angstrom": [[8.029, 0.0, 0.0], [0.0, 11.333, 0.0], [4.01, -0.017, 45.644]], "species": ["Sn", "Sn", "Sn", "Sn", "Ir", "Sn", "Sn", "Ir", "Ir", "Sn", "Sn", "Ir", "Ir", "Sn", "Sn", "Sn", "Ir", "Sn", "Ga", "As", "As", "Ga", "Ga", "As", "As", "Ga", "Al", "Al", "As", "As", "Al", "As", "Al", "As", "As", "As", "As", "As", "Ga", "Ga", "Ga", "Ga", "Al", "Al", "Al", "Al", "As", "As", "As", "As", "Ga", "As", "Ga", "As", "Ga", "As", "Ga", "As", "Al", "Al", "Al", "Al", "As", "As", "As", "As", "Ga", "As", "Ga", "As", "Ga", "As", "Ga", "As", "Al", "Al", "Al", "Al", "As", "As", "As", "As", "Ga", "As", "Ga", "As", "Ga", "As", "Ga", "As", "Al", "Al", "Al", "Al", "As", "As", "As", "As", "Ga", "As", "Ga", "As", "Ga", "As", "Ga", "As", "As", "As", "As", "As", "Al", "Al", "Al", "Al", "Ga", "Ga", "Ga", "Ga", "As", "As", "As", "As", "As", "Al", "As", "Al", "As", "As", "Al", "Al", "Ga", "As", "As", "Ga", "Ga", "As", "As", "Ga", "Sn", "Ir", "Sn", "Sn", "Sn", "Ir", "Ir", "Sn", "Sn", "Ir", "Ir", "Sn", "Sn", "Ir", "Sn", "Sn", "Sn", "Sn", "Sn", "Sn", "Sn", "Sn", "Sn", "Sn", "Ir", "Ir", "Ir", "Sn", "Sn", "Sn", "Sn", "Sn", "Sn", "Ir", "Ir", "Ir", "Sn", "Sn", "Sn", "Sn", "Sn", "Sn", "Ir", "Ir", "Ir"], "cartesian_positions_angstrom": [[1.692, 8.341, -18.545], [4.339, 10.031, -18.528], [4.425, 4.434, -18.504], [1.608, 2.62, -18.472], [1.627, 11.086, -18.441], [7.071, 6.328, -18.381], [7.02, 0.667, -18.381], [4.418, 7.28, -18.394], [7.034, 3.499, -18.341], [2.853, 6.189, -16.626], [3.146, 0.831, -16.623], [0.481, 7.338, -16.352], [5.5, 11.034, -16.302], [5.605, 2.647, -16.229], [0.282, 10.039, -16.249], [5.798, 8.321, -16.242], [3.043, 3.534, -16.129], [0.388, 4.365, -16.168], [3.681, 5.182, -14.164], [2.373, 1.692, -14.11], [1.856, 7.119, -14.093], [4.31, 11.285, -14.055], [0.372, 11.487, -14.059], [6.322, 1.447, -13.992], [5.685, 6.854, -14.009], [7.858, 5.736, -13.969], [5.99, 8.458, -12.133], [1.986, 8.547, -12.097], [8.017, 9.941, -12.132], [4.021, 9.909, -12.068], [6.026, 2.845, -11.975], [8.024, 4.241, -12.022], [2.023, 2.858, -11.96], [4.013, 4.222, -11.945], [2.021, 7.115, -10.08], [6.065, 7.125, -10.059], [1.978, 1.37, -10.032], [6.018, 1.392, -10.018], [8.004, 11.277, -10.048], [4.009, 11.318, -10.036], [0.022, 5.675, -10.024], [4.045, 5.726, -10.01], [2.01, 8.489, -8.036], [2.007, 2.825, -8.033], [6.022, 2.835, -8.022], [6.026, 8.498, -8.024], [4.015, 4.249, -8.04], [4.014, 9.899, -8.031], [0.005, 4.243, -8.029], [8.031, 9.895, -8.025], [8.029, 0.0, -6.022], [6.022, 7.089, -6.022], [8.029, 5.667, -6.022], [6.022, 1.422, -6.022], [4.015, 0.0, -6.022], [2.007, 7.089, -6.022], [4.015, 5.667, -6.022], [2.007, 1.422, -6.022], [6.022, 8.5, -4.015], [6.022, 2.833, -4.015], [2.007, 8.5, -4.015], [2.007, 2.833, -4.015], [8.029, 9.911, -4.015], [8.029, 4.245, -4.015], [4.015, 9.911, -4.015], [4.015, 4.245, -4.015], [8.029, 0.0, -2.007], [6.022, 7.089, -2.007], [8.029, 5.667, -2.007], [6.022, 1.422, -2.007], [4.015, 0.0, -2.007], [2.007, 7.089, -2.007], [4.015, 5.667, -2.007], [2.007, 1.422, -2.007], [6.022, 8.5, 0.0], [6.022, 2.833, 0.0], [2.007, 8.5, 0.0], [2.007, 2.833, 0.0], [8.029, 9.911, 0.0], [8.029, 4.245, 0.0], [4.015, 9.911, 0.0], [4.015, 4.245, 0.0], [8.029, 0.0, 2.007], [6.022, 7.089, 2.007], [8.029, 5.667, 2.007], [6.022, 1.422, 2.007], [4.015, 0.0, 2.007], [2.007, 7.089, 2.007], [4.015, 5.667, 2.007], [2.007, 1.422, 2.007], [6.022, 8.5, 4.015], [6.022, 2.833, 4.015], [2.007, 8.5, 4.015], [2.007, 2.833, 4.015], [8.029, 9.911, 4.015], [8.029, 4.245, 4.015], [4.015, 9.911, 4.015], [4.015, 4.245, 4.015], [8.029, 0.0, 6.022], [6.022, 7.089, 6.022], [8.029, 5.667, 6.022], [6.022, 1.422, 6.022], [4.015, 0.0, 6.022], [2.007, 7.089, 6.022], [4.015, 5.667, 6.022], [2.007, 1.422, 6.022], [4.012, 9.894, 8.025], [4.015, 4.243, 8.03], [8.024, 9.898, 8.031], [8.025, 4.248, 8.04], [2.006, 8.498, 8.024], [2.003, 2.834, 8.021], [6.016, 2.824, 8.033], [6.02, 8.49, 8.034], [0.02, 5.723, 10.012], [4.029, 5.676, 10.023], [8.015, 11.313, 10.038], [3.98, 11.272, 10.049], [1.995, 1.388, 10.015], [5.984, 1.364, 10.03], [2.039, 7.124, 10.059], [6.028, 7.114, 10.079], [8.015, 4.216, 11.945], [6.028, 2.849, 11.958], [4.003, 4.239, 12.017], [2.005, 2.847, 11.965], [8.02, 9.908, 12.075], [3.988, 9.937, 12.135], [5.986, 8.541, 12.098], [1.958, 8.457, 12.133], [3.826, 5.729, 13.964], [2.288, 1.452, 13.982], [1.652, 6.843, 14.003], [4.362, 11.486, 14.061], [0.285, 11.289, 14.057], [5.857, 7.107, 14.092], [6.367, 1.694, 14.116], [7.677, 5.177, 14.162], [4.391, 4.346, 16.157], [7.04, 3.507, 16.123], [4.294, 10.02, 16.245], [1.779, 8.303, 16.239], [1.575, 2.624, 16.234], [1.485, 11.016, 16.309], [4.496, 7.32, 16.349], [7.157, 0.801, 16.62], [6.858, 6.161, 16.634], [3.014, 3.481, 18.334], [0.399, 7.26, 18.393], [3.004, 0.648, 18.381], [3.055, 6.313, 18.378], [5.637, 11.068, 18.441], [5.619, 2.601, 18.468], [0.407, 4.415, 18.501], [0.324, 10.011, 18.53], [5.704, 8.325, 18.544], [4.347, 4.467, 20.622], [7.052, 0.689, 20.637], [1.735, 8.2, 20.636], [7.014, 6.313, 20.629], [1.669, 2.508, 20.622], [4.295, 10.113, 20.66], [7.021, 3.499, 20.631], [1.68, 11.054, 20.638], [4.358, 7.262, 20.645], [0.362, 4.452, 22.82], [3.047, 0.692, 22.822], [5.732, 8.244, 22.821], [2.977, 6.293, 22.821], [5.654, 2.538, 22.82], [0.308, 10.078, 22.822], [3.004, 3.491, 22.82], [5.696, 11.055, 22.822], [0.346, 7.275, 22.821], [4.347, 4.469, 25.016], [7.05, 0.69, 25.006], [1.734, 8.202, 25.007], [7.015, 6.314, 25.014], [1.668, 2.51, 25.02], [4.294, 10.113, 24.984], [7.019, 3.5, 25.01], [1.678, 11.054, 25.008], [4.358, 7.264, 24.997]]}, "structure_relaxed_in_r2scan": {"lattice_angstrom": [[8.029, 0.0, 0.0], [0.0, 11.333, 0.0], [4.016, -0.008, 45.663]], "species": ["Sn", "Sn", "Sn", "Sn", "Ir", "Sn", "Sn", "Ir", "Ir", "Sn", "Sn", "Ir", "Ir", "Sn", "Sn", "Sn", "Ir", "Sn", "Ga", "As", "As", "Ga", "Ga", "As", "As", "Ga", "Al", "Al", "As", "As", "Al", "As", "Al", "As", "As", "As", "As", "As", "Ga", "Ga", "Ga", "Ga", "Al", "Al", "Al", "Al", "As", "As", "As", "As", "Ga", "As", "Ga", "As", "Ga", "As", "Ga", "As", "Al", "Al", "Al", "Al", "As", "As", "As", "As", "Ga", "As", "Ga", "As", "Ga", "As", "Ga", "As", "Al", "Al", "Al", "Al", "As", "As", "As", "As", "Ga", "As", "Ga", "As", "Ga", "As", "Ga", "As", "Al", "Al", "Al", "Al", "As", "As", "As", "As", "Ga", "As", "Ga", "As", "Ga", "As", "Ga", "As", "As", "As", "As", "As", "Al", "Al", "Al", "Al", "Ga", "Ga", "Ga", "Ga", "As", "As", "As", "As", "As", "Al", "As", "Al", "As", "As", "Al", "Al", "Ga", "As", "As", "Ga", "Ga", "As", "As", "Ga", "Sn", "Ir", "Sn", "Sn", "Sn", "Ir", "Ir", "Sn", "Sn", "Ir", "Ir", "Sn", "Sn", "Ir", "Sn", "Sn", "Sn", "Sn", "Sn", "Sn", "Sn", "Sn", "Sn", "Sn", "Ir", "Ir", "Ir", "Sn", "Sn", "Sn", "Sn", "Sn", "Sn", "Ir", "Ir", "Ir", "Sn", "Sn", "Sn", "Sn", "Sn", "Sn", "Ir", "Ir", "Ir"], "cartesian_positions_angstrom": [[1.67, 8.324, -18.566], [4.32, 10.025, -18.57], [4.427, 4.42, -18.496], [1.619, 2.617, -18.476], [1.597, 11.053, -18.457], [7.078, 6.328, -18.384], [6.996, 0.678, -18.404], [4.423, 7.286, -18.401], [7.038, 3.499, -18.346], [2.856, 6.175, -16.632], [3.107, 0.802, -16.623], [0.497, 7.368, -16.378], [5.47, 11.008, -16.377], [5.598, 2.613, -16.234], [0.236, 10.057, -16.261], [5.775, 8.316, -16.246], [3.061, 3.528, -16.144], [0.406, 4.356, -16.179], [3.681, 5.181, -14.171], [2.394, 1.689, -14.106], [1.829, 7.126, -14.106], [4.34, 11.282, -14.094], [0.382, 11.492, -14.052], [6.325, 1.468, -13.968], [5.678, 6.858, -14.004], [7.852, 5.71, -13.965], [5.997, 8.462, -12.134], [1.99, 8.543, -12.106], [8.023, 9.943, -12.114], [4.027, 9.917, -12.086], [6.028, 2.854, -11.964], [8.03, 4.248, -11.992], [2.02, 2.851, -11.961], [4.005, 4.228, -11.943], [2.022, 7.126, -10.074], [6.062, 7.125, -10.057], [1.979, 1.368, -10.028], [6.018, 1.396, -10.008], [8.003, 11.28, -10.047], [4.013, 11.321, -10.052], [0.026, 5.686, -10.016], [4.041, 5.735, -10.018], [2.013, 8.5, -8.037], [2.009, 2.828, -8.038], [6.02, 2.84, -8.024], [6.027, 8.504, -8.029], [4.014, 4.26, -8.039], [4.017, 9.913, -8.033], [0.006, 4.251, -8.024], [8.033, 9.904, -8.017], [8.029, 0.0, -6.022], [6.022, 7.089, -6.022], [8.029, 5.667, -6.022], [6.022, 1.422, -6.022], [4.015, 0.0, -6.022], [2.007, 7.089, -6.022], [4.015, 5.667, -6.022], [2.007, 1.422, -6.022], [6.022, 8.5, -4.015], [6.022, 2.833, -4.015], [2.007, 8.5, -4.015], [2.007, 2.833, -4.015], [8.029, 9.911, -4.015], [8.029, 4.245, -4.015], [4.015, 9.911, -4.015], [4.015, 4.245, -4.015], [8.029, 0.0, -2.007], [6.022, 7.089, -2.007], [8.029, 5.667, -2.007], [6.022, 1.422, -2.007], [4.015, 0.0, -2.007], [2.007, 7.089, -2.007], [4.015, 5.667, -2.007], [2.007, 1.422, -2.007], [6.022, 8.5, 0.0], [6.022, 2.833, 0.0], [2.007, 8.5, 0.0], [2.007, 2.833, 0.0], [8.029, 9.911, 0.0], [8.029, 4.245, 0.0], [4.015, 9.911, 0.0], [4.015, 4.245, 0.0], [8.029, 0.0, 2.007], [6.022, 7.089, 2.007], [8.029, 5.667, 2.007], [6.022, 1.422, 2.007], [4.015, 0.0, 2.007], [2.007, 7.089, 2.007], [4.015, 5.667, 2.007], [2.007, 1.422, 2.007], [6.022, 8.5, 4.015], [6.022, 2.833, 4.015], [2.007, 8.5, 4.015], [2.007, 2.833, 4.015], [8.029, 9.911, 4.015], [8.029, 4.245, 4.015], [4.015, 9.911, 4.015], [4.015, 4.245, 4.015], [8.029, 0.0, 6.022], [6.022, 7.089, 6.022], [8.029, 5.667, 6.022], [6.022, 1.422, 6.022], [4.015, 0.0, 6.022], [2.007, 7.089, 6.022], [4.015, 5.667, 6.022], [2.007, 1.422, 6.022], [4.014, 9.903, 8.015], [4.018, 4.25, 8.022], [8.028, 9.911, 8.031], [8.025, 4.259, 8.038], [2.008, 8.504, 8.028], [2.002, 2.84, 8.023], [6.02, 2.828, 8.037], [6.024, 8.5, 8.036], [0.02, 5.735, 10.014], [4.035, 5.687, 10.013], [8.021, 11.32, 10.05], [3.982, 11.278, 10.045], [1.997, 1.393, 10.004], [5.987, 1.366, 10.024], [2.041, 7.125, 10.055], [6.03, 7.125, 10.072], [8.013, 4.226, 11.936], [6.029, 2.848, 11.955], [4.01, 4.246, 11.986], [2.008, 2.854, 11.956], [8.033, 9.916, 12.082], [4.0, 9.942, 12.112], [5.995, 8.541, 12.103], [1.974, 8.461, 12.13], [3.827, 5.706, 13.959], [2.302, 1.468, 13.958], [1.653, 6.853, 13.996], [4.388, 11.492, 14.05], [0.32, 11.281, 14.089], [5.836, 7.12, 14.1], [6.4, 1.69, 14.103], [7.685, 5.176, 14.163], [4.412, 4.344, 16.166], [7.065, 3.513, 16.133], [4.245, 10.046, 16.253], [1.756, 8.305, 16.239], [1.574, 2.6, 16.228], [1.453, 10.997, 16.372], [4.508, 7.358, 16.37], [7.117, 0.786, 16.614], [6.864, 6.16, 16.627], [3.02, 3.488, 18.336], [0.403, 7.275, 18.393], [2.98, 0.667, 18.395], [3.06, 6.318, 18.375], [5.609, 11.041, 18.45], [5.63, 2.606, 18.466], [0.41, 4.409, 18.486], [0.302, 10.014, 18.562], [5.684, 8.313, 18.556], [4.332, 4.467, 20.616], [7.025, 0.692, 20.632], [1.72, 8.194, 20.64], [7.027, 6.306, 20.628], [1.682, 2.516, 20.618], [4.29, 10.105, 20.673], [7.024, 3.498, 20.626], [1.664, 11.055, 20.673], [4.35, 7.256, 20.669], [0.349, 4.443, 22.825], [3.054, 0.706, 22.826], [5.718, 8.249, 22.826], [2.968, 6.286, 22.826], [5.666, 2.548, 22.826], [0.301, 10.052, 22.827], [3.004, 3.5, 22.825], [5.694, 11.055, 22.827], [0.343, 7.255, 22.826], [4.334, 4.468, 25.035], [7.026, 0.693, 25.02], [1.721, 8.196, 25.012], [7.029, 6.308, 25.026], [1.684, 2.518, 25.034], [4.292, 10.107, 24.981], [7.026, 3.5, 25.026], [1.666, 11.056, 24.98], [4.351, 7.256, 24.983]]}}, {"contact_face": "(111)", "contact_strains_percent": [3.0, 0.7], "area_angstrom2": 91.0, "formula": "Al26As50Ga24Ir20Sn40", "electron_barrier_eV": 1.07, "hole_barrier_eV": 0.67, "interface_energy_J_per_m2": 1.04, "rough_electron_barriers_at_the_semiconductors_upper_and_lower_faces_from_the_field_in_its_middle_eV": [0.96, 1.19], "k_mesh": [4, 2, 1], "largest_force_eV_per_angstrom": 0.045, "relaxation_settled": true, "thickest_mixed_layer_angstrom": 0.2, "contact_atoms": 60, "contact_atoms_over_3.6_angstrom_from_the_semiconductors": 37, "structure_from_the_learned_potential": {"lattice_angstrom": [[-8.029, 0.0, 0.0], [-4.015, -11.333, 0.0], [1.03, -0.045, 39.842]], "species": ["Sn", "Sn", "Sn", "Sn", "Sn", "Ir", "Ir", "Ir", "Ir", "Ir", "Sn", "Sn", "Sn", "Sn", "Al", "As", "Al", "As", "As", "As", "As", "As", "Ga", "As", "Ga", "Ga", "Ga", "Al", "Al", "Al", "Al", "As", "As", "As", "As", "Ga", "As", "Ga", "As", "Ga", "As", "Ga", "As", "Al", "Al", "Al", "Al", "As", "As", "As", "As", "Ga", "As", "Ga", "As", "Ga", "As", "Ga", "As", "Al", "Al", "Al", "Al", "As", "As", "As", "As", "Ga", "As", "Ga", "As", "Ga", "As", "Ga", "As", "Al", "Al", "Al", "Al", "As", "As", "As", "As", "Ga", "As", "Ga", "As", "Ga", "As", "Ga", "As", "As", "As", "As", "As", "Al", "Al", "Al", "Al", "Ga", "Ga", "Ga", "Ga", "As", "As", "As", "As", "As", "As", "As", "Sn", "Al", "Al", "Al", "Al", "Sn", "Sn", "Sn", "Sn", "Sn", "Ir", "Ir", "Ir", "Ir", "Ir", "Sn", "Sn", "Sn", "Sn", "Sn", "Sn", "Sn", "Sn", "Sn", "Sn", "Ir", "Ir", "Ir", "Ir", "Ir", "Sn", "Sn", "Sn", "Sn", "Sn", "Sn", "Sn", "Sn", "Sn", "Sn", "Ir", "Ir", "Ir", "Ir", "Ir", "Sn", "Sn", "Sn", "Sn", "Sn"], "cartesian_positions_angstrom": [[-4.79, -0.926, -15.032], [-8.826, -2.888, -14.92], [-8.618, -7.7, -14.916], [-4.948, -5.489, -14.883], [-4.868, -9.923, -14.748], [-7.53, -10.033, -14.082], [-7.56, -5.23, -14.065], [-7.275, -0.818, -14.034], [-3.358, -7.612, -14.001], [-3.478, -3.108, -13.945], [-2.125, -5.401, -13.534], [-10.099, -9.853, -13.086], [-6.056, -3.187, -12.991], [-3.179, -0.728, -12.429], [-6.603, -8.956, -12.124], [-7.029, -6.573, -12.126], [-1.964, -3.124, -11.97], [-8.495, -1.203, -11.979], [-4.566, -7.341, -11.896], [-10.087, -9.956, -10.212], [-5.896, -3.969, -10.155], [-1.944, -4.46, -9.984], [-4.105, -5.683, -10.051], [-6.163, -9.892, -9.898], [-7.741, -5.558, -9.968], [-4.094, -0.06, -9.958], [-0.093, 0.078, -9.935], [-10.04, -8.526, -8.14], [-1.996, -2.884, -8.044], [-6.016, -2.803, -8.02], [-6.034, -8.456, -7.969], [-8.023, -7.07, -8.046], [-4.019, -7.092, -8.026], [-8.049, -1.435, -8.012], [-4.002, -1.469, -7.986], [-8.029, -5.667, -6.022], [-10.037, -9.911, -6.022], [-4.015, -5.667, -6.022], [-6.022, -9.911, -6.022], [-4.015, 0.0, -6.022], [-6.022, -4.245, -6.022], [0.0, 0.0, -6.022], [-2.007, -4.245, -6.022], [-10.037, -8.5, -4.015], [-6.022, -8.5, -4.015], [-6.022, -2.833, -4.015], [-2.007, -2.833, -4.015], [-8.029, -7.089, -4.015], [-4.015, -7.089, -4.015], [-4.015, -1.422, -4.015], [-8.029, -1.422, -4.015], [-8.029, -5.667, -2.007], [-10.037, -9.911, -2.007], [-4.015, -5.667, -2.007], [-6.022, -9.911, -2.007], [-4.015, 0.0, -2.007], [-6.022, -4.245, -2.007], [0.0, 0.0, -2.007], [-2.007, -4.245, -2.007], [-10.037, -8.5, 0.0], [-6.022, -8.5, 0.0], [-6.022, -2.833, 0.0], [-2.007, -2.833, 0.0], [-8.029, -7.089, 0.0], [-4.015, -7.089, 0.0], [-4.015, -1.422, 0.0], [-8.029, -1.422, 0.0], [-8.029, -5.667, 2.007], [-10.037, -9.911, 2.007], [-4.015, -5.667, 2.007], [-6.022, -9.911, 2.007], [-4.015, 0.0, 2.007], [-6.022, -4.245, 2.007], [0.0, 0.0, 2.007], [-2.007, -4.245, 2.007], [-10.037, -8.5, 4.015], [-6.022, -8.5, 4.015], [-6.022, -2.833, 4.015], [-2.007, -2.833, 4.015], [-8.029, -7.089, 4.015], [-4.015, -7.089, 4.015], [-4.015, -1.422, 4.015], [-8.029, -1.422, 4.015], [-8.029, -5.667, 6.022], [-10.037, -9.911, 6.022], [-4.015, -5.667, 6.022], [-6.022, -9.911, 6.022], [-4.015, 0.0, 6.022], [-6.022, -4.245, 6.022], [0.0, 0.0, 6.022], [-2.007, -4.245, 6.022], [-8.023, -7.154, 7.944], [-4.013, -7.133, 7.948], [-4.048, -1.412, 8.011], [-8.023, -1.438, 8.055], [-10.035, -8.526, 8.054], [-2.037, -2.819, 8.075], [-6.043, -2.859, 8.082], [-5.995, -8.554, 8.074], [-8.065, -5.625, 9.805], [-4.132, -5.627, 9.819], [-4.009, 0.124, 9.924], [-7.837, 0.024, 10.011], [-2.073, -4.261, 10.114], [-5.895, -10.016, 10.109], [-6.103, -4.219, 10.208], [-9.986, -9.719, 10.204], [-7.946, -7.311, 11.642], [-4.311, -1.557, 11.632], [-4.305, -7.0, 11.816], [-6.897, -1.209, 12.27], [-2.6, -3.227, 12.331], [-6.032, -8.962, 12.332], [-10.205, -8.11, 12.402], [-6.374, -5.504, 12.502], [-7.797, -3.233, 14.016], [-3.668, -9.971, 14.014], [-3.71, -0.736, 14.067], [-3.712, -5.53, 14.111], [-7.735, -7.573, 14.379], [-6.304, -9.822, 14.719], [-2.395, -3.181, 14.757], [-6.346, -5.315, 14.961], [-10.334, -7.742, 14.986], [-6.433, -0.86, 14.975], [-1.051, -0.883, 15.761], [-5.034, -3.07, 15.799], [-4.958, -7.683, 15.868], [-9.078, -9.99, 15.873], [-9.085, -5.359, 15.908], [-2.423, -3.123, 17.64], [-6.423, -0.883, 17.702], [-6.403, -9.938, 17.594], [-10.41, -7.672, 17.762], [-6.391, -5.406, 17.712], [-9.091, -5.389, 18.602], [-5.054, -3.135, 18.558], [-1.063, -0.871, 18.504], [-9.061, -9.945, 18.58], [-5.059, -7.692, 18.586], [-3.708, -0.868, 19.402], [-3.728, -9.955, 19.465], [-7.707, -7.676, 19.449], [-3.731, -5.402, 19.472], [-7.742, -3.135, 19.435], [-9.12, -5.421, 21.322], [-5.102, -3.135, 21.3], [-1.067, -0.87, 21.267], [-9.088, -9.933, 21.303], [-5.064, -7.674, 21.339], [-7.726, -7.668, 22.171], [-3.759, -5.43, 22.214], [-7.785, -3.083, 22.165], [-3.707, -0.901, 22.107], [-3.727, -9.944, 22.227], [-2.407, -3.203, 23.1], [-6.385, -0.82, 23.086], [-6.385, -9.976, 23.028], [-10.384, -7.717, 23.138], [-6.473, -5.339, 23.061]]}, "structure_relaxed_in_r2scan": {"lattice_angstrom": [[-8.029, 0.0, 0.0], [-4.015, -11.333, 0.0], [1.024, -0.072, 39.834]], "species": ["Sn", "Sn", "Sn", "Sn", "Sn", "Ir", "Ir", "Ir", "Ir", "Ir", "Sn", "Sn", "Sn", "Sn", "Al", "As", "Al", "As", "As", "As", "As", "As", "Ga", "As", "Ga", "Ga", "Ga", "Al", "Al", "Al", "Al", "As", "As", "As", "As", "Ga", "As", "Ga", "As", "Ga", "As", "Ga", "As", "Al", "Al", "Al", "Al", "As", "As", "As", "As", "Ga", "As", "Ga", "As", "Ga", "As", "Ga", "As", "Al", "Al", "Al", "Al", "As", "As", "As", "As", "Ga", "As", "Ga", "As", "Ga", "As", "Ga", "As", "Al", "Al", "Al", "Al", "As", "As", "As", "As", "Ga", "As", "Ga", "As", "Ga", "As", "Ga", "As", "As", "As", "As", "As", "Al", "Al", "Al", "Al", "Ga", "Ga", "Ga", "Ga", "As", "As", "As", "As", "As", "As", "As", "Sn", "Al", "Al", "Al", "Al", "Sn", "Sn", "Sn", "Sn", "Sn", "Ir", "Ir", "Ir", "Ir", "Ir", "Sn", "Sn", "Sn", "Sn", "Sn", "Sn", "Sn", "Sn", "Sn", "Sn", "Ir", "Ir", "Ir", "Ir", "Ir", "Sn", "Sn", "Sn", "Sn", "Sn", "Sn", "Sn", "Sn", "Sn", "Sn", "Ir", "Ir", "Ir", "Ir", "Ir", "Sn", "Sn", "Sn", "Sn", "Sn"], "cartesian_positions_angstrom": [[-4.788, -0.937, -15.024], [-8.809, -2.915, -14.945], [-8.634, -7.703, -14.907], [-4.918, -5.468, -14.893], [-4.86, -9.946, -14.789], [-7.524, -10.048, -14.103], [-7.564, -5.239, -14.064], [-7.262, -0.832, -14.02], [-3.337, -7.634, -14.033], [-3.485, -3.131, -13.946], [-2.122, -5.422, -13.487], [-10.082, -9.868, -13.087], [-6.065, -3.178, -12.992], [-3.207, -0.738, -12.418], [-6.574, -8.973, -12.137], [-7.043, -6.595, -12.123], [-1.971, -3.124, -11.959], [-8.516, -1.216, -11.967], [-4.55, -7.346, -11.913], [-10.085, -9.928, -10.214], [-5.891, -3.972, -10.155], [-1.954, -4.449, -9.968], [-4.112, -5.692, -10.052], [-6.166, -9.899, -9.897], [-7.747, -5.55, -9.965], [-4.107, -0.064, -9.965], [-0.082, 0.087, -9.938], [-10.043, -8.519, -8.133], [-1.996, -2.87, -8.036], [-6.018, -2.803, -8.022], [-6.042, -8.451, -7.972], [-8.029, -7.063, -8.04], [-4.024, -7.088, -8.022], [-8.046, -1.425, -8.012], [-4.002, -1.461, -7.983], [-8.029, -5.667, -6.022], [-10.037, -9.911, -6.022], [-4.015, -5.667, -6.022], [-6.022, -9.911, -6.022], [-4.015, 0.0, -6.022], [-6.022, -4.245, -6.022], [0.0, 0.0, -6.022], [-2.007, -4.245, -6.022], [-10.037, -8.5, -4.015], [-6.022, -8.5, -4.015], [-6.022, -2.833, -4.015], [-2.007, -2.833, -4.015], [-8.029, -7.089, -4.015], [-4.015, -7.089, -4.015], [-4.015, -1.422, -4.015], [-8.029, -1.422, -4.015], [-8.029, -5.667, -2.007], [-10.037, -9.911, -2.007], [-4.015, -5.667, -2.007], [-6.022, -9.911, -2.007], [-4.015, 0.0, -2.007], [-6.022, -4.245, -2.007], [0.0, 0.0, -2.007], [-2.007, -4.245, -2.007], [-10.037, -8.5, 0.0], [-6.022, -8.5, 0.0], [-6.022, -2.833, 0.0], [-2.007, -2.833, 0.0], [-8.029, -7.089, 0.0], [-4.015, -7.089, 0.0], [-4.015, -1.422, 0.0], [-8.029, -1.422, 0.0], [-8.029, -5.667, 2.007], [-10.037, -9.911, 2.007], [-4.015, -5.667, 2.007], [-6.022, -9.911, 2.007], [-4.015, 0.0, 2.007], [-6.022, -4.245, 2.007], [0.0, 0.0, 2.007], [-2.007, -4.245, 2.007], [-10.037, -8.5, 4.015], [-6.022, -8.5, 4.015], [-6.022, -2.833, 4.015], [-2.007, -2.833, 4.015], [-8.029, -7.089, 4.015], [-4.015, -7.089, 4.015], [-4.015, -1.422, 4.015], [-8.029, -1.422, 4.015], [-8.029, -5.667, 6.022], [-10.037, -9.911, 6.022], [-4.015, -5.667, 6.022], [-6.022, -9.911, 6.022], [-4.015, 0.0, 6.022], [-6.022, -4.245, 6.022], [0.0, 0.0, 6.022], [-2.007, -4.245, 6.022], [-8.024, -7.152, 7.933], [-4.012, -7.133, 7.942], [-4.047, -1.406, 8.007], [-8.023, -1.422, 8.051], [-10.035, -8.526, 8.062], [-2.032, -2.818, 8.081], [-6.045, -2.842, 8.073], [-5.996, -8.554, 8.082], [-8.068, -5.619, 9.789], [-4.145, -5.63, 9.817], [-4.016, 0.114, 9.938], [-7.847, 0.016, 10.042], [-2.077, -4.265, 10.119], [-5.91, -10.012, 10.113], [-6.112, -4.218, 10.175], [-9.992, -9.712, 10.22], [-7.917, -7.287, 11.62], [-4.291, -1.57, 11.654], [-4.306, -7.042, 11.794], [-6.882, -1.218, 12.283], [-2.612, -3.245, 12.364], [-6.044, -8.962, 12.339], [-10.176, -8.058, 12.413], [-6.358, -5.481, 12.528], [-7.803, -3.221, 14.04], [-3.679, -9.99, 14.053], [-3.696, -0.74, 14.084], [-3.722, -5.508, 14.101], [-7.739, -7.572, 14.385], [-6.314, -9.807, 14.716], [-2.396, -3.157, 14.787], [-6.358, -5.308, 14.972], [-10.347, -7.748, 14.952], [-6.417, -0.848, 14.99], [-1.05, -0.881, 15.796], [-5.038, -3.06, 15.819], [-4.966, -7.656, 15.882], [-9.062, -9.985, 15.886], [-9.104, -5.367, 15.911], [-2.414, -3.136, 17.655], [-6.423, -0.88, 17.702], [-6.381, -9.93, 17.6], [-10.402, -7.681, 17.738], [-6.386, -5.394, 17.713], [-9.069, -5.425, 18.603], [-5.058, -3.124, 18.561], [-1.082, -0.882, 18.511], [-9.063, -9.947, 18.582], [-5.057, -7.664, 18.59], [-3.728, -0.866, 19.414], [-3.734, -9.955, 19.46], [-7.714, -7.701, 19.443], [-3.724, -5.393, 19.463], [-7.753, -3.134, 19.423], [-9.111, -5.424, 21.324], [-5.088, -3.133, 21.307], [-1.066, -0.88, 21.257], [-9.072, -9.944, 21.317], [-5.062, -7.681, 21.328], [-7.73, -7.664, 22.183], [-3.764, -5.438, 22.194], [-7.77, -3.095, 22.145], [-3.698, -0.903, 22.126], [-3.731, -9.95, 22.204], [-2.403, -3.21, 23.115], [-6.397, -0.833, 23.094], [-6.39, -9.976, 23.032], [-10.394, -7.736, 23.123], [-6.47, -5.365, 23.079]]}}], "run_times": ["structure search with the learned potential PET-MAD, 2 runs (160 to 183 atoms): 557 to 593 s each on 16 vCPUs (AMD EPYC).", "r²SCAN relaxation in our DFT code (183 atoms): 112 s on 60 vCPUs (AMD EPYC).", "r²SCAN single point in our DFT code (183 atoms): 601 s on 60 vCPUs (Intel Xeon).", "r²SCAN relaxation in our DFT code (160 atoms): 190 s on 16 vCPUs (AMD EPYC).", "r²SCAN single point in our DFT code (160 atoms): 196 s on 16 vCPUs (AMD EPYC)."]}